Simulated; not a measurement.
{"series": "Scattering at the faces of Ir (fcc), with a thin quenched layer of Ru", "what_changes": "the face", "about": "These values are gathered from the members' own records, and the series may have further members that aren't given here. A pair of members is compared in the methods that have both. The methods disagree on it if two put it in opposite orders, each by more than any stated margin, and it's otherwise too close to tell if one is within that margin. Signs are counted likewise. A percentage is null where the mean size is within the margin. Agreement between methods doesn't show that they're right.", "quantities": [{"quantity": "drift_lost", "methods_and_checks": ["Plane-wave PAW DFT in the DFT code gave the probabilities with which the face reflects each Bloch state at the Fermi level of a half-infinite crystal into each other one. Boltzmann's equation then gave what that costs a current along the face, with the crystal's own band velocities and one mean free path for all states. Nothing is fitted. Structures were relaxed in r²SCAN (with rVV10 under a sheet), in cells about 1 nm wide, but for steps and ordered layers. A learned potential first relaxed any defects and roughness, and annealed or melted any cover that was laid at random, which may have ordered. All methods share those structures. Faces and their endings were chosen by their geometry, and not by their energies. drift_lost is 0 for a face that keeps every electron's velocity along it, and 1 for a diffuse one, and it passes 1 where electrons are turned back. One minus it is the specularity that gives a thick film the same resistivity under Fuchs' boundary condition on this crystal's own Fermi surface. That isn't the one that the free-electron formula would fit, nor the share that keeps its wavevector. The added resistivity times the thickness is for one such face on a film that is much thicker than the mean free path, and doesn't depend on that path. Both are means over the current's directions in the face, unless one is named. A point defect's cross-section is the rise in drift_lost over the flat bare face's, times the area for each defect. The atoms are frozen. Left out are roughness on scales beyond the cell, any conduction by surface states or by a covering layer itself, collisions while an electron lingers at the face, and a thin film's own quantised bands. This method missed its lab check. The main method differed from 14 measured rises in resistivity of thin single-crystal films, of 6 elemental metals, by a factor of 1.8 on average (all too low), with a guessed roughness or cover and the other face diffuse. In the one magnet it was over fourfold too low. It differed from 12 measured effects of covering or roughening a face by a factor of 2.0 on average, and on differences between one metal's covers did hardly better than predicting none. Nearly all of those measurements are from one laboratory. No compound has a firm check. Earlier calculations of scattering at faces missed too. For adsorbates in eight small cells, a cutoff of 570 eV, a thicker slab and a denser self-consistent mesh each moved drift_lost by at most 1.5%, four times the summed k-points by at most 3% (but one bare face's by 7%), and a deeper and finer relaxation by at most 6%. Cells 1.5 times as wide moved it by at most 3% for four rough faces and by +13% for an oxidised one, and raised four lone adsorbates' cross-sections by 0 to 23%. A smearing of 0.2 eV can itself change a face's reflections. Quantum wave packets, in tight-binding models fitted to DFT, were run on wide unrelaxed films 4 to 10 nm thick, with a lifetime of 15 fs. Their rise over the bulk's resistivity was the following multiple of this model's for the same finite film: 1.07 to 1.4 for rough Cu(111) and Cu(100), 1.4 to 1.6 for rough Rh(111), 1.6 to 2.4 for rough Mo(100), 0.8 to 0.9 for flat Cu(111), 1.2 to 1.3 for flat Rh(111), and 1.6 to 1.9 for flat Mo(100). On flat Cu(100) they gave a rise of 2 to 4%, where this model gives under 0.5%."], "members": [{"member": "Ir(111)", "note": "So thin a metal can crystallise as it cools, and its scattering then hangs on how its count of atoms fits the cell. Here each sample formed planes, of 16+16 atoms.", "r²SCAN": 0.488, "PBEsol": 0.508, "LAK": 0.47, "PBEsol+SOC": 0.481}, {"member": "Ir(100)", "note": "So thin a metal can crystallise as it cools, and its scattering then hangs on how its count of atoms fits the cell. Here each sample formed planes, of 16+16 atoms. Its two samples' drift_lost differs by 0.23.", "r²SCAN": 0.445, "PBEsol": 0.442, "LAK": 0.444, "PBEsol+SOC": 0.44}], "agreement": {"margin": 0.02, "all methods": {"on_each_member's_sign": {"agree": 2, "disagree": 0}, "on_each_pair's_order": {"agree": 1, "disagree": 0}}, "PBEsol against r²SCAN": {"on_each_member's_sign": {"agree": 2, "disagree": 0}, "on_each_pair's_order": {"agree": 1, "disagree": 0}, "mean_difference": 0.0085, "mean_absolute_difference_as_percent_of_the_mean_size": 2.5, "mean_absolute_difference_in_changes_between_members_as_percent_of_their_mean_size": 53.5}, "LAK against r²SCAN": {"on_each_member's_sign": {"agree": 2, "disagree": 0}, "on_each_pair's_order": {"agree": 1, "disagree": 0}, "mean_difference": -0.0095, "mean_absolute_difference_as_percent_of_the_mean_size": 2.0, "mean_absolute_difference_in_changes_between_members_as_percent_of_their_mean_size": 39.5}, "PBEsol+SOC against r²SCAN": {"on_each_member's_sign": {"agree": 2, "disagree": 0}, "on_each_pair's_order": {"agree": 1, "disagree": 0}, "mean_difference": -0.006, "mean_absolute_difference_as_percent_of_the_mean_size": 1.3, "mean_absolute_difference_in_changes_between_members_as_percent_of_their_mean_size": 4.7}}}, {"quantity": "one face's added resistivity times the film's thickness, in µΩ cm nm", "methods_and_checks": ["Plane-wave PAW DFT in the DFT code gave the probabilities with which the face reflects each Bloch state at the Fermi level of a half-infinite crystal into each other one. Boltzmann's equation then gave what that costs a current along the face, with the crystal's own band velocities and one mean free path for all states. Nothing is fitted. Structures were relaxed in r²SCAN (with rVV10 under a sheet), in cells about 1 nm wide, but for steps and ordered layers. A learned potential first relaxed any defects and roughness, and annealed or melted any cover that was laid at random, which may have ordered. All methods share those structures. Faces and their endings were chosen by their geometry, and not by their energies. drift_lost is 0 for a face that keeps every electron's velocity along it, and 1 for a diffuse one, and it passes 1 where electrons are turned back. One minus it is the specularity that gives a thick film the same resistivity under Fuchs' boundary condition on this crystal's own Fermi surface. That isn't the one that the free-electron formula would fit, nor the share that keeps its wavevector. The added resistivity times the thickness is for one such face on a film that is much thicker than the mean free path, and doesn't depend on that path. Both are means over the current's directions in the face, unless one is named. A point defect's cross-section is the rise in drift_lost over the flat bare face's, times the area for each defect. The atoms are frozen. Left out are roughness on scales beyond the cell, any conduction by surface states or by a covering layer itself, collisions while an electron lingers at the face, and a thin film's own quantised bands. This method missed its lab check. The main method differed from 14 measured rises in resistivity of thin single-crystal films, of 6 elemental metals, by a factor of 1.8 on average (all too low), with a guessed roughness or cover and the other face diffuse. In the one magnet it was over fourfold too low. It differed from 12 measured effects of covering or roughening a face by a factor of 2.0 on average, and on differences between one metal's covers did hardly better than predicting none. Nearly all of those measurements are from one laboratory. No compound has a firm check. Earlier calculations of scattering at faces missed too. For adsorbates in eight small cells, a cutoff of 570 eV, a thicker slab and a denser self-consistent mesh each moved drift_lost by at most 1.5%, four times the summed k-points by at most 3% (but one bare face's by 7%), and a deeper and finer relaxation by at most 6%. Cells 1.5 times as wide moved it by at most 3% for four rough faces and by +13% for an oxidised one, and raised four lone adsorbates' cross-sections by 0 to 23%. A smearing of 0.2 eV can itself change a face's reflections. Quantum wave packets, in tight-binding models fitted to DFT, were run on wide unrelaxed films 4 to 10 nm thick, with a lifetime of 15 fs. Their rise over the bulk's resistivity was the following multiple of this model's for the same finite film: 1.07 to 1.4 for rough Cu(111) and Cu(100), 1.4 to 1.6 for rough Rh(111), 1.6 to 2.4 for rough Mo(100), 0.8 to 0.9 for flat Cu(111), 1.2 to 1.3 for flat Rh(111), and 1.6 to 1.9 for flat Mo(100). On flat Cu(100) they gave a rise of 2 to 4%, where this model gives under 0.5%."], "members": [{"member": "Ir(111)", "note": "So thin a metal can crystallise as it cools, and its scattering then hangs on how its count of atoms fits the cell. Here each sample formed planes, of 16+16 atoms.", "r²SCAN": 2.86, "PBEsol": 2.98, "LAK": 2.78, "PBEsol+SOC": 3.0}, {"member": "Ir(100)", "note": "So thin a metal can crystallise as it cools, and its scattering then hangs on how its count of atoms fits the cell. Here each sample formed planes, of 16+16 atoms. Its two samples' drift_lost differs by 0.23.", "r²SCAN": 3.3, "PBEsol": 3.25, "LAK": 3.34, "PBEsol+SOC": 3.39}], "agreement": {"margin": 0.3, "all methods": {"on_each_member's_sign": {"agree": 2, "disagree": 0}, "on_each_pair's_order": {"agree": 0, "disagree": 0, "too_close_to_tell": 1}}, "PBEsol against r²SCAN": {"on_each_member's_sign": {"agree": 2, "disagree": 0}, "on_each_pair's_order": {"agree": 0, "disagree": 0, "too_close_to_tell": 1}, "mean_difference": 0.035, "mean_absolute_difference_as_percent_of_the_mean_size": 2.8, "mean_absolute_difference_in_changes_between_members_as_percent_of_their_mean_size": 38.6}, "LAK against r²SCAN": {"on_each_member's_sign": {"agree": 2, "disagree": 0}, "on_each_pair's_order": {"agree": 1, "disagree": 0}, "mean_difference": -0.02, "mean_absolute_difference_as_percent_of_the_mean_size": 1.9, "mean_absolute_difference_in_changes_between_members_as_percent_of_their_mean_size": 27.3}, "PBEsol+SOC against r²SCAN": {"on_each_member's_sign": {"agree": 2, "disagree": 0}, "on_each_pair's_order": {"agree": 1, "disagree": 0}, "mean_difference": 0.115, "mean_absolute_difference_as_percent_of_the_mean_size": 3.7, "mean_absolute_difference_in_changes_between_members_as_percent_of_their_mean_size": 11.4}}}]}